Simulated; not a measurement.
{"formula": "Zr3PtC", "space_group": "Imma", "property": "electric field gradients and quadrupole couplings", "method": {"name": "r²SCAN", "program": "dft", "known_error": "These runs use's own PAW data, which differ from the ground state's."}, "notes": ["The gradients are for atoms at rest. Vzz is the tensor's principal value of largest size. A coupling is the size of eQVzz/h, for the isotope's tabulated quadrupole moment Q (Stone, IAEA, INDC(NDS)-0833, 2021). A site's number counts its element's sites in the structure's order.", "Spin–orbit coupling is left out, which can move the gradients at and beside Pt. In our tests it moved some heavy elements' by next to nothing, and Bi's in Bi₂Se₃ by over half.", "We haven't compared a gradient at Pt with measurement, so the known error doesn't cover it."], "caution": "Some of these results are doubtful; see the notes after them.", "structure": {"cell": {"a": 6.383, "b": 8.949, "c": 6.304}, "sites": [["Zr", "4e", 0, 0.25, 0.1004], ["Zr", "8g", 0.25, 0.5542, 0.25], ["Pt", "4e", 0, 0.25, 0.5196], ["C", "4a", 0, 0, 0]], "relaxed_in": "r²SCAN", "starting_structure": "a calculated one from the Open Quantum Materials Database"}, "values": {"sites": {"Zr1": {"Vzz_1e21_V_per_m2": -13.8, "asymmetry": 0.07, "isotope": "91Zr", "quadrupole_coupling_size_MHz": 58.9, "highest_NQR_line_MHz": 17.7}, "Zr2": {"Vzz_1e21_V_per_m2": -16.2, "asymmetry": 0.27, "isotope": "91Zr", "quadrupole_coupling_size_MHz": 69.1, "highest_NQR_line_MHz": 20.4}, "Pt": {"Vzz_1e21_V_per_m2": -10.7, "asymmetry": 0.18, "Vzz_axis": "along a"}, "C": {"Vzz_1e21_V_per_m2": -0.37, "asymmetry": 0.1}}}, "ground_state": {"method": "r²SCAN", "program": "dft", "energy_above_hull_meV_per_atom": 17, "magnetic_order": "none"}, "notes_on_the_results": {"notes": ["By Löwdin's projections in the DFT code, Pt's d orbitals hold 8.80 electrons, and dxy + dx²−y² − (dxz + dyz)/2 − dz² is +0.02, with z along the axis of Vzz. These counts move charge from anions to cations, so they compare only between sites with like neighbours, and to about 0.03 electron. A positive imbalance makes Vzz more positive, but uneven p orbitals, which aren't counted, often outweigh it.", "The gradient at Pt is what is left of large parts that cancel.", "At Zr1, Zr2 and C, a coarser mesh of k-points may change the gradient by up to a quarter, or by 0.04 × 10²¹ V/m² where it is small.", "The remaining notes are on the crystal's structure and ground state.", "The crystal lies 17 meV per atom above another structure of this formula, one from Alexandria in space group Cmcm."]}, "run_times": {"this_property": ["r²SCAN single point with electric field gradients (10 atoms, 13×13×13 k-mesh): 3.1 min on 4 vCPUs (Intel Xeon).", "r²SCAN single point with electric field gradients on a coarser k-mesh as a check (10 atoms, 10×10×10 k-mesh): 73 s on 4 vCPUs (Intel Xeon).", "r²SCAN single point (10 atoms, 8×8×8 k-mesh): 42 s on 4 vCPUs (Intel Xeon).", "Together these used 20 vCPU-minutes."]}}